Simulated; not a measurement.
{"formula": "ZnAu2GeTe4", "space_group": "I-42m", "property": "optical response and colour of a metal", "method": {"name": "r²SCAN+rVV10", "program": "dft", "known_error": "In our tests on 21 metals, its reflectance near 633 nm missed the measured one by 4 percentage points in the median, but by 19 to 28 in copper, TiN and AuAl₂, and in an earlier test by 38 in VN."}, "notes": ["The spectrum is that of independent particles, without local fields or spin–orbit coupling. The free electrons' damping isn't calculated, but taken as 0.1 eV. The transitions between bands are smeared by 0.1 eV, and their lifetimes, which would smooth peaks and dips, are left out.", "A reflectance is a flat surface's at normal incidence, and the colour is that of its mirror reflection in daylight. They and ε are means over polarisations. The film is free-standing and has that mean ε, and the sunlight is AM1.5G. The sphere is far smaller than the wavelength, and a value for a range is a mean over photon energy.", "r²SCAN+rVV10 puts the filled d bands of Au too high, so any transitions from them begin too low, in a true metal by some tenths of an eV."], "caution": "Some of these results are doubtful; see the notes after them.", "structure": {"cell": {"a": 6.155, "c": 12.488}, "sites": [["Zn", "2a", 0, 0, 0], ["Au", "4d", 0, 0.5, 0.25], ["Ge", "2b", 0, 0, 0.5], ["Te", "8i", 0.2488, 0.2488, 0.3772]], "relaxed_in": "r²SCAN+rVV10", "starting_structure": "a calculated one from the Open Quantum Materials Database"}, "values": {"unscreened_plasma_energy_of_free_electrons_eV": null, "polarisation_of_plasmon_and_onset": "none, as they are those of the mean ε", "lowest_plasmon_eV": null, "interband_onset_eV": null, "reflectance_percent": {"450 nm": 39, "550 nm": 36, "633 nm": 31, "650 nm": 30}, "permittivity_at_633_nm": {"ε1": 10, "ε2": 5.0}, "interband_ε2": {"0.5 eV": 17, "0.75 eV": 12, "1 eV": 11, "1.25 eV": 9.3, "1.5 eV": 6.1, "2 eV": 5.0, "3 eV": 11, "5 eV": 9.3}, "colour_CIELAB": {"L*": 66, "a*": -4, "b*": -4, "C*": 6}, "sunlight_absorbed_by_an_opaque_piece_percent": 65, "daylight_through_a_10_nm_film_percent": 44, "width_of_hyperbolic_range_eV": 0.0, "absorption_of_a_small_sphere_in_water_um2_per_um3": {"400 to 700 nm": 8.8, "700 to 1350 nm": 5.6}, "mean_interband_ε2_from_800_to_2500_nm": 11}, "ground_state": {"method": "r²SCAN+rVV10", "program": "dft", "energy_above_hull_meV_per_atom": 99, "magnetic_order": "none"}, "notes_on_the_results": {"notes": ["In this method it is a semimetal, whose few free carriers depend on how the Fermi level is smeared. Their plasma energy comes out about 1.2 eV (1.2 across c and 1.1 along c), which is too rough to count as a value, and the plasmon gets none either.", "Up to 8 eV, the mean ε₂ of the transitions between bands has local peaks of 18 at 0.6 eV and 12 at 4.0 eV. It is already over 1 at 0.3 eV, the lowest energy that is looked at, so no onset is given.", "At 633 nm, depending on the polarisation, it reflects 32% across c and 29% along c, a contrast of 3 points.", "Between 0.5 and 5 eV, a small sphere of it in water absorbs with its most prominent peak at 1.44 eV, where its cross-section for each volume is 6.6 μm² per μm³ and ε is 4.9 + 11i for the polarisation that absorbs most. By 5 eV that cross-section has risen further, to 52. The sphere's plasmon needs ε₁ near −3.5 and a small ε₂.", "From 4.20 eV to 5.00 eV, ε₁ is negative for one polarisation and positive for another, and that is the widest of several such stretches. But to count as hyperbolic it has to be larger in size than ε₂ in both, and no such range is 0.05 eV wide. Within that stretch it comes nearest at 4.80 eV, where ε is 1.7 + 9.9i across c and −1.3 + 7.8i along c."]}, "run_times": {"this_property": ["r²SCAN+rVV10 single point with independent-particle optics (8 atoms, 245 k-points, 130 bands, k·p interpolation between the k-points): 76 s on 4 vCPUs (AMD EPYC)."]}}